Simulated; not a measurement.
{"formula": "Li6Si2O7", "space_group": "P-42_1m", "property": "relaxed structure and formation energy", "method": {"name": "r²SCAN", "program": "dft", "known_error": "On oxides and halides in our tests, it missed measured formation enthalpies by 0.07 eV per atom and volumes by 1% on average. Its competing phases and elements may have used any of our builds. Put on one zero, their energies agreed within 0.13 meV per atom in nine of ten, but about one magnetic run in fifty ended in another state."}, "notes": ["A learned potential took the relaxation's first steps, and DFT finished it. No distortion of lower symmetry was looked for, except any that an order of spins or orbitals brings, so the crystal may be unstable against one.", "The hull is built from a list of measured and predicted phases of these elements, in the same method. Most of those were relaxed by a learned potential and then loosely by DFT, which in a few left the potential's cell as it was.", "A label such as Li1 counts that element's sites, in the structure's order.", "The formation energy is relative to bcc Li, diamond Si and O₂ molecules.", "Our list of phases has no other structure of this formula, so none was compared.", "The gap in r²SCAN is typically 20 to 30% too narrow, by our tests."], "values": {"formation_energy_eV_per_atom": -2.608, "energy_above_hull_meV_per_atom": 16, "cohesive_energy_eV_per_atom": 5.19, "band_gap_eV": 5.59, "gap_is_direct": false, "least_direct_gap_eV": 5.77, "density_g_per_cm3": 2.44, "volume_Å3_per_atom": 9.53, "magnetic_order": "none", "dimensions_of_bonding": 3, "is_polar": false, "nearest_neighbours_Å": {"Si–O": 1.61, "Li–O": 1.91}, "neighbours": {"Li1": "5 O (2 at 2.02, 1 at 2.16 and 2 at 2.27 Å) [distorted LiO₅ square pyramid]", "Li2": "4 O at 1.91 to 2.01 Å [LiO₄, with angles of 95 to 143°]", "Si": "4 O (2 at 1.61, 1 at 1.62 and 1 at 1.70 Å) [SiO₄ tetrahedron]", "O1": "2 Si at 1.70 Å (134° apart) and 2 Li at 2.16 Å", "O2": "1 Si at 1.62 Å and 4 Li (2 at 1.95 and 2 at 2.02 Å)", "O3": "1 Si at 1.61 Å and 4 Li (3 at 1.91 to 2.01 and 1 at 2.27 Å)"}, "shortest_distances_of_other_pairs_Å": {"Li–Li": 2.41, "Li–Si": 2.74, "Si–Si": 3.14}, "lowest_mixture_of_other_formulas": [{"formula": "Li4SiO4", "space_group": "P-1", "share_of_atoms": 0.6, "formation_energy_eV_per_atom": -2.551, "structure_is_from": "the Materials Project"}, {"formula": "Li2SiO3", "space_group": "Cmc2_1", "share_of_atoms": 0.4, "formation_energy_eV_per_atom": -2.734, "structure_is_from": "the Materials Project"}], "energy_above_that_mixture_meV_per_atom": 16}, "measured": ["Measured at an unlisted temperature: a = 7.715 Å and c = 4.880 Å (Monatshefte für Chemie 100, 295, 1969; COD 1539516). The relaxed volume is 1.6% smaller. In the measured cell, the relaxed fractional coordinates put every atom within 0.06 Å of its measured place.", "Measured: volume 9.68 Å³/atom (diffraction)."], "structure": {"cell": {"a": 7.693, "c": 4.83}, "sites": [["Li", "4e", 0.1109, 0.6109, 0.1854], ["Li", "8f", 0.0827, 0.136, 0.2036], ["Si", "4e", 0.3558, 0.8558, 0.3212], ["O", "2c", 0, 0.5, 0.8157], ["O", "4e", 0.3692, 0.8692, 0.656], ["O", "8f", 0.0985, 0.1635, 0.7897]], "relaxed_in": "r²SCAN", "before_relaxation": {"source": "a measured one from the Crystallography Open Database", "space_group": "P-42_1m", "cell": {"a": 7.715, "c": 4.88}, "sites": [["Li", "4e", 0.1078, 0.6078, 0.1862], ["Li", "8f", 0.076, 0.139, 0.2004], ["Si", "4e", 0.3563, 0.8563, 0.3242], ["O", "2c", 0, 0.5, 0.8043], ["O", "4e", 0.3675, 0.8675, 0.6549], ["O", "8f", 0.0969, 0.1644, 0.7915]]}}, "notes_on_the_results": {"notes": ["Through its 5 O, Li1 shares a face with 1 Li, edges with 2 Li and 1 Si, and corners with 6 Li (Li–O–Li 89 to 150°) and 4 Si. Through its 4 O, Li2 shares edges with 4 Li, and corners with 4 Li (Li–O–Li 89 to 150°) and 4 Si. Through its 4 O, Si shares an edge with 1 Li, and corners with 12 Li and 1 Si (Si–O–Si 134°).", "The relaxed crystal is itself among the listed phases, one from the Materials Project, and the Materials Project or the COD lists a sample in its space group.", "No moments survive from a start with parallel spins.", "The band gap is indirect, from A to Γ. The least direct gap lies at Γ."]}, "run_times": {"relaxation_and_ground_state": ["The learned potential PET-MAD, first guess at the structure, which DFT may not use (30 atoms): 12 s on 4 vCPUs (AMD EPYC).", "r²SCAN single point, 2 runs (30 atoms): 18 s (45 k-points, spin-polarised) and 19 s (128 k-points) on 4 vCPUs (AMD EPYC).", "r²SCAN relaxation (30 atoms, 45 k-points, 6 steps): 7 s on 16 vCPUs (AMD EPYC).", "r²SCAN single point with band energies (30 atoms, 45 k-points, bands at 43 k-points): 11 s on 16 vCPUs (AMD EPYC).", "r²SCAN single point with band energies (30 atoms, 45 k-points, bands at 19 k-points): 20 s on 4 vCPUs (AMD EPYC).", "Together these used 9.4 vCPU-minutes."]}}